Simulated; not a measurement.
{"formula": "Mg2Ni3O8", "space_group": "C2/m", "property": "phonon spectrum", "method": {"name": "harmonic phonons by finite displacements in r²SCAN+U", "program": "The DFT code for the forces and phonopy 4.13 for the interpolation, with our own scripts for the force constants and sums", "known_error": "In our tests of r²SCAN on insulators without moments, the highest optical frequency at Γ, without any longitudinal shift, was typically 1.3% from the measured one (91 crystals) and the entropy at 298 K 1.2% (62), with nine in ten within about 6 and 4%, but one soft polar mode was 30% too low."}, "notes": ["The force constants are from frozen waves at 6 distinct wavevectors, on a superlattice that is at least 9 Å across.", "The LO–TO splitting is from Born charges and ε∞ found by perturbation theory with r²SCAN+U.", "The optical frequencies at Γ are without the shift of the longitudinal modes.", "On a superlattice under 10 Å across the displacements may be off by 5% or more, since it has few of the long waves on which they rest.", "The sums over the modes are given whether or not the crystal survives to each temperature, and leave out anharmonicity and thermal expansion.", "An instability between the calculated wavevectors could be missed, as could a weak one to a uniform strain.", "The Debye temperature is that of a Debye spectrum with the same mean frequency, and can lie far from the usual one, which rests on the sound waves.", "The dispersion's lines are in the reciprocal axes of the conventional cell, and run from Γ up to the wave that doubles the primitive cell. A point with * is interpolated, which is least sure for the lowest branches, and can make a real mode imaginary. At ζ = 0 the longitudinal modes have their shift for that direction. On a superlattice under 10 Å across, a low mode with * can be off by half or more, as one was in our test of HfVGe.", "Wavevectors q are in the reciprocal axes of the conventional cell.", "The remaining notes are on the crystal's structure and ground state.", "In a compound of low-spin Fe, Co or Ni without moments, the gap in r²SCAN+U can be too wide as well as too narrow."], "caution": "The crystal's structure or ground state is in some doubt; see the notes after the results.", "values": {"has_imaginary_modes": false, "highest_frequency_cm-1": 741, "optical_frequencies_at_gamma_cm-1": [244, 246, 247, 255, 256, 292, 300, 308, 327, 333, 338, 348, 390, 400, 434, 437, 475, 478, 490, 520, 530, 538, 548, 577, 586, 589, 590, 597, 614, 622, 632, 647, 655, 663, 696, 698], "highest_longitudinal_frequency_at_gamma_cm-1": 726, "frequencies_at_zone_boundary_cm-1": {"q = (1, 0, 0)": [44, 78, 195, 197, 224, 237, 246, 258, 280, 281, 294, 318, 358, 359, 371, 395, 423, 424, 446, 479, 482, 497, 514, 527, 535, 555, 566, 578, 581, 582, 600, 606, 607, 617, 660, 666, 693, 703, 741], "q = (1/2, 1/2, 0)": [130, 134, 150, 176, 204, 239, 250, 273, 282, 304, 308, 316, 333, 341, 378, 381, 391, 423, 442, 448, 494, 500, 528, 544, 551, 555, 569, 570, 577, 598, 609, 625, 628, 646, 650, 672, 678, 688, 707], "q = (0, 0, 1/2)": [135, 146, 163, 173, 218, 236, 244, 250, 279, 292, 322, 327, 337, 348, 352, 370, 380, 438, 447, 478, 491, 498, 507, 521, 540, 559, 560, 565, 596, 596, 606, 618, 640, 648, 653, 673, 676, 685, 705], "q = (1/2, 1/2, 1/2)": [136, 160, 185, 190, 213, 244, 259, 266, 272, 275, 288, 317, 329, 350, 354, 378, 380, 398, 453, 472, 491, 508, 523, 529, 552, 566, 567, 588, 592, 594, 600, 627, 635, 637, 656, 665, 675, 690, 700], "q = (1, 0, 1/2)": [140, 140, 185, 196, 201, 229, 236, 255, 266, 292, 294, 320, 322, 344, 352, 377, 387, 433, 463, 475, 482, 509, 510, 510, 540, 550, 559, 571, 584, 595, 601, 611, 632, 635, 649, 692, 694, 704, 714]}, "dispersion_cm-1": {"(ζ, 0, 0)": {"ζ = 0": [0, 0, 0, 244, 246, 249, 255, 263, 292, 300, 308, 333, 338, 348, 389, 390, 400, 434, 448, 475, 478, 492, 520, 530, 540, 548, 577, 586, 589, 590, 597, 614, 622, 632, 647, 661, 663, 698, 726], "ζ = 1/2*": [37, 41, 128, 224, 227, 247, 250, 267, 278, 294, 299, 316, 361, 362, 379, 390, 410, 429, 446, 476, 479, 495, 517, 531, 535, 551, 577, 580, 581, 586, 602, 610, 613, 619, 657, 660, 682, 700, 735], "ζ = 1": [44, 78, 195, 197, 224, 237, 246, 258, 280, 281, 294, 318, 358, 359, 371, 395, 423, 424, 446, 479, 482, 497, 514, 527, 535, 555, 566, 578, 581, 582, 600, 606, 607, 617, 660, 666, 693, 703, 741]}, "(0, ζ, 0)": {"ζ = 0": [0, 0, 0, 244, 246, 247, 256, 260, 292, 300, 308, 327, 333, 344, 348, 390, 400, 434, 437, 475, 478, 490, 527, 530, 538, 548, 577, 586, 590, 597, 600, 621, 622, 647, 655, 663, 696, 698, 705], "ζ = 1/2*": [112, 129, 172, 175, 196, 244, 254, 266, 292, 295, 309, 317, 333, 339, 381, 384, 390, 426, 432, 453, 493, 500, 528, 544, 552, 553, 568, 573, 577, 598, 611, 619, 633, 643, 661, 663, 685, 694, 697], "ζ = 1": [44, 78, 195, 197, 224, 237, 246, 258, 280, 281, 294, 318, 358, 359, 371, 395, 423, 424, 446, 479, 482, 497, 514, 527, 535, 555, 566, 578, 581, 582, 600, 606, 607, 617, 660, 666, 693, 703, 741]}, "(0, 0, ζ)": {"ζ = 0": [0, 0, 0, 244, 246, 247, 255, 275, 292, 300, 308, 331, 333, 338, 349, 390, 400, 434, 437, 475, 478, 491, 520, 530, 538, 548, 577, 586, 589, 597, 609, 614, 632, 637, 647, 663, 696, 698, 709], "ζ = 1/4*": [58, 88, 140, 209, 229, 244, 257, 266, 273, 293, 307, 327, 338, 348, 355, 376, 408, 430, 435, 484, 486, 488, 507, 526, 545, 550, 573, 574, 594, 595, 609, 616, 637, 640, 650, 665, 687, 693, 707], "ζ = 1/2": [135, 146, 163, 173, 218, 236, 244, 250, 279, 292, 322, 327, 337, 348, 352, 370, 380, 438, 447, 478, 491, 498, 507, 521, 540, 559, 560, 565, 596, 596, 606, 618, 640, 648, 653, 673, 676, 685, 705]}}, "density_of_states": {"bin_width_cm-1": 40, "percent_of_modes": [0, 1, 2, 3, 4, 6, 7, 7, 6, 7, 4, 4, 7, 8, 10, 9, 8, 6, 0]}, "mean_frequency_cm-1": 443, "mean_frequency_by_element_cm-1": {"Mg": 299, "Ni": 378, "O": 503}, "debye_temperature_of_the_mean_frequency_K": 849, "widest_gap_cm-1": 0, "zero_point_energy_meV_per_atom": 82.3, "vibrational_free_energy_meV_per_atom": {"50 K": 82, "100 K": 82, "200 K": 77, "298 K": 67, "600 K": 2, "1000 K": -138}, "vibrational_entropy_J_per_K_mol_atoms": {"50 K": 0.4, "100 K": 2.0, "200 K": 7.4, "298 K": 13.2, "600 K": 27.3, "1000 K": 39.3}, "isochoric_heat_capacity_J_per_K_mol_atoms": {"50 K": 1.0, "100 K": 4.3, "200 K": 12.0, "298 K": 17.1, "600 K": 22.5, "1000 K": 24.0}, "isochoric_specific_heat_at_298_K_J_per_g_K": 0.629, "mean_on_site_force_constant_N_per_m": {"Mg": 141, "Ni": 607, "O": 261}, "rms_displacement_along_one_axis_at_298_K_Å": {"Mg": 0.076, "Ni": 0.056, "O": 0.071}, "rms_displacement_along_one_axis_at_0_K_Å": {"Mg": 0.051, "Ni": 0.033, "O": 0.051}, "rms_displacement_by_axis_at_298_K_Å": {"Mg": {"a": 0.074, "b": 0.071, "c": 0.081}, "Ni": {"a": 0.06, "b": 0.053, "c": 0.054}, "O": {"a": 0.072, "b": 0.068, "c": 0.072}}}, "structure": {"cell": {"a": 9.949, "b": 5.584, "c": 4.742, "beta": 108.07}, "sites": [["Mg", "4i", 0.2804, 0, 0.8562], ["Ni", "2a", 0, 0, 0], ["Ni", "4h", 0, 0.2544, 0.5], ["O", "4i", 0.103, 0, 0.402], ["O", "4i", 0.3918, 0, 0.564], ["O", "8j", 0.1122, 0.2263, 0.8911]], "relaxed_in": "r²SCAN+U (U = 2.4 eV on Ni)", "starting_structure": "a calculated one from the Alexandria database"}, "ground_state": {"method": "r²SCAN+U", "program": "dft", "energy_above_hull_meV_per_atom": 74, "magnetic_order": "none"}, "notes_on_the_results": {"notes": ["The zone's boundary is listed only where a wave doubles the cell. The softest mode there has 54% of its kinetic energy on Ni and 39% on O, and moves the atoms mostly along c. O moves furthest.", "The spectrum has no gap wider than 6 cm⁻¹.", "The remaining notes are on the crystal's structure and ground state.", "Learned potentials relaxed some other structures of this formula and put them higher, and DFT didn't calculate them, so one may still be lower."]}, "run_times": {"this_property": ["r²SCAN+U single point (13 atoms, 240 k-points): 26 s on 4 vCPUs (AMD EPYC).", "r²SCAN+U single point, 105 runs: from 9 s (13 atoms, 240 k-points) to 36 s (26 atoms, 120 k-points) on 16 vCPUs, summing to 39 min.", "r²SCAN+U DFPT permittivity and Born charges with their ground state (13 atoms, 189 k-points, 320-point k-mesh for the field's response in a reduced basis): 4.4 min on 16 vCPUs (AMD EPYC).", "phonopy, phonon spectrum and thermal properties from given force constants (13 atoms): 19 s on 4 vCPUs (Intel Xeon).", "phonopy, phonon density of states from given force constants (13 atoms): 9 s on 4 vCPUs (Intel Xeon).", "phonopy, phonon dispersion from given force constants (13 atoms): 1 s on 4 vCPUs (Intel Xeon).", "Together these used 12 vCPU-hours."]}}